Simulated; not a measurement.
{"formula": "TiCrSi", "space_group": "P4/nmm", "property": "relaxed structure and formation energy", "method": {"name": "r²SCAN", "program": "dft", "known_error": "On magnetic metals in our tests, it missed measured formation enthalpies by 0.08 eV per atom and volumes by 2% on average. Its competing phases and elements may have used any of our builds. Put on one zero, their energies agreed within 0.13 meV per atom in nine of ten, but about one magnetic run in fifty ended in another state."}, "notes": ["A learned potential took the relaxation's first steps, and DFT finished it. No distortion of lower symmetry was looked for, except any that an order of spins or orbitals brings, so the crystal may be unstable against one.", "The hull is built from a list of measured and predicted phases of these elements, in the same method. Most of those were relaxed by a learned potential and then loosely by DFT, which in a few left the potential's cell as it was.", "In our tests the cohesive energies of 22 transition metals missed by 0.4 eV per atom on average, and a compound carries its elements' errors in proportion.", "The states at the Fermi level are averaged over about 0.1 eV.", "The formation energy is relative to ω-Ti (lower in r²SCAN than its usual form), antiferromagnetic bcc Cr and diamond Si.", "r²SCAN puts the magnetic metals Cr, Fe and Co too low in energy beside many of their compounds, so one that has been made can seem unstable, most of all where that element is among its competing phases. In our tests, the formation energies of CoSb, Co₂P, Zr₂Co, HfCo₂, FeGe, FeSi and Cr₃Si lay about 0.1 to 0.2 eV per atom above measured ones, but those of Pt's alloys with Cr or Fe (CrPt₃, FePt, FePt₃ and Fe₃Pt) lay about as far below.", "r²SCAN can give a metal moments that are too large, or that the real one lacks, and can choose the wrong order.", "r²SCAN's large moments on Cr made several metals' volumes over 5% too large in our tests."], "structure": {"origin_choice": 2, "cell": {"a": 3.567, "c": 6.799}, "sites": [["Ti", "2c", 0.25, 0.25, 0.3563], ["Cr", "2a", 0.75, 0.25, 0], ["Si", "2c", 0.25, 0.25, 0.7363]], "relaxed_in": "r²SCAN", "before_relaxation": {"source": "a calculated one from the Alexandria database", "space_group": "P4/nmm", "origin_choice": 2, "cell": {"a": 3.495, "c": 6.783}, "sites": [["Ti", "2c", 0.25, 0.25, 0.3569], ["Cr", "2a", 0.75, 0.25, 0], ["Si", "2c", 0.25, 0.25, 0.7406]]}}, "values": {"formation_energy_eV_per_atom": -0.525, "energy_above_hull_meV_per_atom": 27, "cohesive_energy_eV_per_atom": 4.8, "band_gap_eV": 0.0, "states_at_fermi_level_per_eV_per_atom": 0.56, "unenhanced_sommerfeld_coefficient_mJ_per_K2_per_mol_of_atoms": 1.33, "density_g_per_cm3": 4.91, "volume_Å3_per_atom": 14.41, "magnetic_order": "antiferromagnetic", "kind_of_order_is_decided_in_this_method": true, "net_moment_μB_per_formula_unit": 0.0, "dimensions_of_bonding": 3, "is_polar": false, "nearest_neighbours_Å": {"Cr–Cr": 2.52, "Cr–Si": 2.53, "Ti–Si": 2.58}, "neighbours": {"Ti": "5 Si (1 at 2.58 and 4 at 2.60 Å), 4 Cr at 3.01 Å and 4 Ti at 3.19 Å", "Cr": "4 Cr at 2.52 Å, 4 Si at 2.53 Å and 4 Ti at 3.01 Å [distorted cuboctahedron]", "Si": "4 Cr at 2.53 Å and 5 Ti (1 at 2.58 and 4 at 2.60 Å)"}, "shortest_distances_of_other_pairs_Å": {"Si–Si": 3.57}, "lowest_mixture_of_other_formulas": [{"formula": "Ti3Cr2Si3", "space_group": "P6_3/mcm", "share_of_atoms": 0.889, "formation_energy_eV_per_atom": -0.621, "structure_is_by_analogy": true}, {"formula": "Cr", "share_of_atoms": 0.111}], "energy_above_that_mixture_meV_per_atom": 27}, "notes_on_the_results": {"notes": ["Another structure of this formula, one built by analogy with a form of HfCrSi, in space group Pnma, lies 17 meV per atom below the crystal. That structure has a formation energy of −0.542 eV per atom and 14.1 Å³ per atom, and is listed with 12 atoms in its primitive cell. On its own mesh of k-points, that structure's gap is zero in r²SCAN."]}, "run_times": {"relaxation_and_ground_state": ["The learned potential PET-OMat, first guess at the structure, which DFT may not use (6 atoms): 13 s on 4 vCPUs (AMD EPYC).", "r²SCAN single point, 20 runs: from 4 s (6 atoms, 512 k-points, light settings) to 28 s (12 atoms, 256 k-points, spin-polarised, light settings) on 4 vCPUs, summing to 3.9 min.", "r²SCAN single point, 8 runs (spin-polarised): from 8 s (24 atoms, 128 k-points, light settings) to 15 s (12 atoms, 512 k-points) on 16 vCPUs, summing to 83 s.", "r²SCAN relaxation, 2 runs (6 atoms): 7 s (486 k-points, 5 steps) and 8 s (432 k-points, 7 steps) on 4 vCPUs (AMD EPYC).", "r²SCAN relaxation, 7 runs: from 6 s (6 atoms, 392 k-points, spin-polarised, 7 steps) to 57 s (12 atoms, 224 k-points, spin-polarised, 11 steps) on 16 vCPUs, summing to 2.5 min.", "r²SCAN single point with band energies (12 atoms, 512 k-points, bands at 141 k-points, spin-polarised): 16 s on 16 vCPUs (Intel Xeon).", "Together these used 83 vCPU-minutes."]}}